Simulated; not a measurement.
{"formula": "CdMnCr4S8", "space_group": "F-43m", "property": "band gap", "method": {"name": "HSE06, without phonons or spin–orbit coupling", "program": "dft", "known_error": "In our tests on 44 magnetic insulators of 3d metals, HSE06 missed the measured gap, mostly an edge of absorption, by 0.7 eV on average, and was usually too wide."}, "notes": ["The least direct gap is taken within one spin.", "HSE06 can open a false gap in a magnetic chalcogenide, pnictide or intermetallic compound of V, Cr, Fe, Co or Ni that is really a metal, or make a real gap far too wide: in one of our tests three times the measured one.", "The remaining notes are on the crystal's structure and ground state.", "r²SCAN can choose the wrong magnetic order, or give one to a crystal that really has none."], "structure": {"cell": {"a": 10.188}, "sites": [["Cd", "4a", 0, 0, 0], ["Mn", "4c", 0.25, 0.25, 0.25], ["Cr", "16e", 0.6245, 0.6245, 0.6245], ["S", "16e", 0.3863, 0.3863, 0.3863], ["S", "16e", 0.8597, 0.8597, 0.8597]], "relaxed_in": "r²SCAN", "starting_structure": "a calculated one from the Materials Project"}, "values": {"band_gap_eV": 1.97, "gap_type": "between opposite spins", "valence_top_at": "Γ", "conduction_bottom_at": "X", "least_direct_gap_eV": 2.06, "least_direct_gap_at": "Γ"}, "ground_state": {"method": "r²SCAN", "program": "dft", "energy_above_hull_meV_per_atom": 3, "band_gap_eV": 1.2, "magnetic_order": "ferrimagnetic"}, "notes_on_the_results": {"notes": ["The valence top is in the minority spin, and the conduction bottom in the other."]}, "run_times": {"this_property": ["HSE06 single point with band energies (14 atoms, 3×3×3 k-mesh, bands at 4 k-points, spin-polarised): 30 s on 16 vCPUs (AMD EPYC)."]}}